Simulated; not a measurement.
{"formula": "Tl2FeHfO6", "space_group": "R3", "property": "magnetic ground state among collinear orders", "method": {"name": "r²SCAN+U (U = 2.5 eV on Fe)", "program": "dft", "known_error": "On oxides and halides with a U in our tests, it told rightly whether a magnet has a net moment or is an antiferromagnet in 158 of 184, missed measured ordered moments by 0.3 μB on average, and gave an order to 10 of 11 that really have none. Its competing phases and elements may have used any of our builds. Put on one zero, their energies agreed within 0.13 meV per atom in nine of ten, but about one magnetic run in fifty ended in another state."}, "notes": ["The moments are spins alone, and a site's is that within a sphere whose radius is about 0.4 of its atom's shortest bond.", "A label such as Tl2 counts that element's sites, in the structure's order.", "The values with spin–orbit coupling rest on a further run, with no atom moved and the spins started along c. All the others leave it out."], "caution": "Some of these results are doubtful; see the notes after them.", "structure": {"cell": {"a": 5.564, "c": 14.252}, "sites": [["Tl", "3a", 0, 0, 0], ["Tl", "3a", 0, 0, 0.4812], ["Fe", "3a", 0, 0, 0.7239], ["Hf", "3a", 0, 0, 0.2247], ["O", "9b", 0.0571, 0.3418, 0.3002], ["O", "9b", 0.0894, 0.7488, 0.7954]], "relaxed_in": "r²SCAN+U (U = 2.5 eV on Fe)", "starting_structure": "a calculated one from the Alexandria database"}, "values": {"magnetic_order": "antiferromagnetic", "kind_of_order_is_decided_in_this_method": true, "net_moment_μB_per_formula_unit": 0.0, "site_moments_μB": {"Tl2": [0.13, -0.13], "Fe": [3.96, -3.96], "O1": [0.07, -0.07]}, "with_spin_orbit": {"sizes_of_spin_moments_μB": {"Fe": 3.96}}, "without_it_on_the_same_k_points": {"sizes_of_spin_moments_μB": {"Fe": 3.96}}, "list_of_orders": [{"order": "the ground state's order (spins opposed in none of the Fe–Fe pairs at 5.56 Å and all at 5.74 Å)", "energy_meV_per_magnetic_atom": -22}, {"order": "parallel spins", "energy_meV_per_magnetic_atom": 0}, {"order": "spins opposed in 2/3 of the Fe–Fe pairs at 5.56 Å and 2/3 at 5.74 Å", "energy_meV_per_magnetic_atom": 15.0}, {"order": "spins opposed in 2/3 of the Fe–Fe pairs at 5.56 Å and 1/3 at 5.74 Å", "energy_meV_per_magnetic_atom": 19.7}]}, "ground_state": {"method": "r²SCAN+U", "program": "dft", "energy_above_hull_meV_per_atom": 141}, "notes_on_the_results": {"notes": ["By their coarse meshes of k-points, the list's energies can be several meV off.", "Spins are parallel out to 5.56 Å, and opposed in all of the Fe–Fe pairs at 5.73 Å and in all at 7.99 Å. The spins form alternating (001) layers, 4.8 Å apart.", "This is the lowest state found from five collinear starts. The list's distances and energies, per Fe, are from rougher runs with fewer k-points, on the structure relaxed from parallel spins. With the two compared states relaxed and with the full k-points, this state lies 24 meV per Fe below parallel spins. The list leaves out the state without moments, which lies at +2001.", "The electrons with a U may settle in several states, and this is the lowest that a search found in this cell.", "The crystal comes out as a metal with its U, which suits insulators: a U favours moments, and an order of charges or orbitals that would open a gap can be missed."]}}